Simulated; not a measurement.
{"formula": "TaFe2", "space_group": "P6_3/mmc", "property": "surface energy and work function", "of": {"face": "(1 0 -1 0)", "termination": "half a plane of Fe, with 2 Fe at 0.71 Å and Ta2Fe at 1.41 Å beneath it as cut"}, "method": {"name": "r²SCAN on a slab", "program": "dft", "known_error": "In our r²SCAN tests on four faces of Fe and Ni, work functions were 0.25 to 1.0 eV too low, and Fe's mean surface energy matched measurement; other magnets' are untested."}, "notes": ["The slab was started in the crystal's magnetic order, and no other was tried at the face.", "The surface stress is rough: in our test on one face of a metal, it went from 0.8 to 1.9 N/m with the mesh and the thickness.", "The moments are sizes, for each element's outermost atoms, however deep those lie. Each is within a sphere whose radius is about 0.4 of its atom's shortest bond, so a change in that bond at the face changes the value by that alone.", "The cut leaves half of one plane on each side, and a face that ends in a whole plane can have very different values.", "The cut breaks 36.4 Ta–Fe (2.84 to 2.87 Å), 26.0 Fe–Fe (2.44 to 2.47 Å) and 5.2 Ta–Ta (2.95 Å) bonds per nm², for the two new faces together.", "The slab is bare and stoichiometric. A learned potential (PET-OMat) chose its cut and starting positions, from which r²SCAN relaxed it. A reconstruction may have been missed, and no other thickness was tried.", "The values leave out spin–orbit coupling.", "The remaining notes are on the crystal's structure and ground state.", "r²SCAN can give a metal moments that are too large, or that the real one lacks, and can choose the wrong order."], "values": {"surface_energy_J_per_m2": 2.91, "work_function_eV": 4.24, "tensile_surface_stress_averaged_over_directions_N_per_m": 2.4, "outer_atoms_move_out_from_slab_middle_A": {"Fe": -0.16}, "moment_within_spheres_of_topmost_atoms_μB": {"Fe": 2.94}, "their_moment_within_spheres_in_the_crystal_μB": {"Fe": 2.55}}, "structure": {"cell": {"a": 4.863, "c": 7.907}, "sites": [["Ta", "4f", "1/3", "2/3", 0.0578], ["Fe", "2a", 0, 0, 0], ["Fe", "6h", 0.8307, 0.6614, 0.25]], "relaxed_in": "r²SCAN", "starting_structure": "a calculated one from the Materials Project", "slab": {"atoms": 36, "thickness_A": 12.6, "surface_cell": {"a": 4.86, "b": 7.91, "gamma": 90.0}}}, "ground_state": {"method": "r²SCAN", "program": "dft", "energy_above_hull_meV_per_atom": 0, "magnetic_order": "ferromagnetic"}, "notes_on_the_results": {"notes": ["Another cut of this face gives 2.91 J/m²."]}, "run_times": {"this_property": ["The learned potential PET-OMat, first guess at the structure, which DFT may not use (12 atoms): 10 s on 4 vCPUs (AMD EPYC).", "The learned potential PET-OMat, screening and relaxations of candidate slabs, 3 runs (at most 96 atoms): from 67 s (1 face) to 3.3 min (12 faces) on 16 vCPUs (AMD EPYC), summing to 5.7 min.", "r²SCAN relaxation in a fixed cell, 6 runs (spin-polarised, cell with vacuum): from 69 s (36 atoms, 40 k-points, 5 steps) to 13 min (72 atoms, 24 k-points, 6 steps) on 16 vCPUs (AMD EPYC), summing to 27 min.", "r²SCAN single point, 10 runs (spin-polarised): from 18 s (12 atoms, 1,296 k-points) to 10 min (72 atoms, 48 k-points, cell with vacuum) on 16 vCPUs (AMD EPYC), summing to 31 min.", "Together these used 17 vCPU-hours.", "These runs were for 6 cuts of its faces together."]}}